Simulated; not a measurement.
{"formula": "MoSe4Br", "space_group": "P-1", "property": "relaxed structure and formation energy", "method": {"name": "r²SCAN+rVV10", "program": "dft", "known_error": "On crystals of molecules or chains in our tests, it missed measured formation enthalpies by 0.07 eV per atom and volumes by 3% on average. Its competing phases and elements may have used any of our builds. Put on one zero, their energies agreed within 0.13 meV per atom in nine of ten, but about one magnetic run in fifty ended in another state."}, "notes": ["A learned potential took the relaxation's first steps, and DFT finished it. No distortion of lower symmetry was looked for, except any that an order of spins or orbitals brings, so the crystal may be unstable against one.", "The hull is built from a list of measured and predicted phases of these elements, in the same method. Most of those were relaxed by a learned potential and then loosely by DFT, which in a few left the potential's cell as it was.", "In our tests the cohesive energies of 22 transition metals missed by 0.4 eV per atom on average, and a compound carries its elements' errors in proportion.", "A label such as Se1 counts that element's sites, in the structure's order.", "The formation energy is relative to bcc Mo, trigonal Se and solid Br₂.", "Our list of phases has no other structure of this formula, so none was compared.", "The gap in r²SCAN+rVV10 is typically 20 to 30% too narrow, by our tests."], "values": {"formation_energy_eV_per_atom": -0.441, "energy_above_hull_meV_per_atom": 0, "cohesive_energy_eV_per_atom": 3.49, "band_gap_eV": 1.31, "gap_is_direct": false, "least_direct_gap_eV": 1.47, "density_g_per_cm3": 5.36, "volume_Å3_per_atom": 25.37, "magnetic_order": "none", "dimensions_of_bonding": 1, "is_polar": false, "nearest_neighbours_Å": {"Se–Se": 2.32, "Mo–Se": 2.54, "Se–Br": 2.74}, "neighbours": {"Mo": "8 Se (4 at 2.54, 2 at 2.62 and 2 at 2.67 Å) and 1 Mo at 2.82 Å", "Se1": "1 Se at 2.48 Å and 2 Mo at 2.54 Å", "Se2": "1 Se at 2.48 Å, 2 Mo at 2.54 Å and 1 Br at 2.74 Å", "Se3": "1 Se at 2.32 Å and 2 Mo at 2.67 Å", "Se4": "1 Se at 2.32 Å and 2 Mo at 2.62 Å", "Br": "1 Se at 2.74 Å"}, "lowest_mixture_of_other_formulas": [{"formula": "MoSe2Br3", "space_group": "P2_1/c", "share_of_atoms": 0.333, "formation_energy_eV_per_atom": -0.531, "structure_is_by_analogy": true}, {"formula": "MoSe2", "space_group": "R3m", "share_of_atoms": 0.333, "formation_energy_eV_per_atom": -0.754, "structure_is_from": "the Materials Project"}, {"formula": "Se", "share_of_atoms": 0.333}], "energy_above_that_mixture_meV_per_atom": -13}, "structure": {"cell": {"a": 6.389, "b": 7.322, "c": 7.753, "alpha": 114.04, "beta": 104.48, "gamma": 100.16}, "sites": [["Mo", "2i", 0.2207, 0.0004, 0.499], ["Se", "2i", 0.0252, 0.8459, 0.6791], ["Se", "2i", 0.1255, 0.3289, 0.6955], ["Se", "2i", 0.3912, 0.8995, 0.2034], ["Se", "2i", 0.4614, 0.7554, 0.5397], ["Br", "2i", 0.2554, 0.3815, 0.0811]], "relaxed_in": "r²SCAN+rVV10", "before_relaxation": {"source": "a guess, made by putting other elements into another crystal's structure, and relaxing or resizing it with learned potentials", "space_group": "P-1", "cell": {"a": 6.351, "b": 7.862, "c": 7.963, "alpha": 118.09, "beta": 103.6, "gamma": 99.51}, "sites": [["Mo", "2i", 0.2284, 0, 0.4996], ["Se", "2i", 0.0308, 0.8793, 0.6864], ["Se", "2i", 0.1212, 0.3181, 0.6901], ["Se", "2i", 0.3861, 0.8728, 0.1986], ["Se", "2i", 0.4697, 0.7783, 0.5531], ["Br", "2i", 0.2518, 0.398, 0.0865]]}}, "notes_on_the_results": {"notes": ["The strongest bonds, judged by their lengths, form chains, and the shortest contact between those is Se–Br at 3.21 Å.", "No moments survive from a start with parallel spins.", "The band gap is indirect, from a point near k = (0.03, 0.48, −0.43) to a point near k = (−0.32, 0.55, 0.11). The least direct gap lies at a point near k = (−0.18, 0.53, 0.06). Here k is in the reciprocal axes of the conventional cell."]}, "run_times": {"relaxation_and_ground_state": ["The learned potential PET-MAD, first guess at the structure, which DFT may not use (12 atoms): 10 s on 4 vCPUs (Intel Xeon).", "r²SCAN+rVV10 single point (12 atoms, 36 k-points, spin-polarised): 22 s on 16 vCPUs (Intel Xeon).", "r²SCAN+rVV10 relaxation, 2 runs (12 atoms): 21 s (150 k-points, 2 steps) and 35 s (36 k-points, 12 steps) on 16 vCPUs (Intel Xeon).", "r²SCAN+rVV10 single point with band energies, 3 runs (12 atoms, 36 k-points): from 8 s (bands at 46 k-points) to 23 s (bands at 141 k-points) on 16 vCPUs, summing to 39 s.", "Together these used 32 vCPU-minutes."]}}